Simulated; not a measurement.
{"formula": "MnGa3", "space_group": "P4_2/mnm", "property": "magnetic ground state among collinear orders", "method": {"name": "r²SCAN", "program": "dft", "known_error": "On metals of V to Ni other than oxides and halides in our tests, it told rightly whether a magnet has a net moment or is an antiferromagnet in 82 of 96, made strong magnets' net moments 14% too large on average, and gave moments to 13 of 22 that have no magnetic order. Its competing phases and elements may have used one too. Put on one zero, their energies agreed within 0.13 meV per atom in nine of ten, but about one magnetic run in fifty ended in another state."}, "notes": ["The moments are spins alone, and a site's is that within a sphere whose radius is about 0.4 of its atom's shortest bond.", "A label such as Ga1 counts that element's sites, in the structure's order.", "r²SCAN can give a metal moments that are too large, or that the real one lacks, and can choose the wrong order."], "caution": "Some of these results are doubtful; see the notes after them.", "values": {"magnetic_order": "antiferromagnetic", "kind_of_order_is_decided_in_this_method": true, "net_moment_μB_per_formula_unit": 0.0, "site_moments_μB": {"Mn": [2.08, -2.08], "Ga1": [0.06, -0.06]}, "list_of_orders": [{"order": "the ground state's order (spins opposed in none of the Mn–Mn pairs at 2.53 Å, all at 4.80 Å and none at 4.83 Å)", "energy_meV_per_magnetic_atom": -62}, {"order": "spins opposed in none of the Mn–Mn pairs at 2.53 Å, half at 4.80 Å and all at 4.83 Å", "energy_meV_per_magnetic_atom": -41}, {"order": "spins opposed in none of the Mn–Mn pairs at 2.53 Å, half at 4.80 Å and none at 4.83 Å", "energy_meV_per_magnetic_atom": -37}, {"order": "parallel spins (1.2 μB on Mn)", "energy_meV_per_magnetic_atom": 0}, {"order": "spins opposed in all of the Mn–Mn pairs at 2.53 Å, half at 4.80 Å and all at 4.83 Å", "energy_meV_per_magnetic_atom": 104}]}, "structure": {"cell": {"a": 6.276, "c": 6.739}, "sites": [["Mn", "4f", 0.1427, 0.1427, 0], ["Ga", "4c", 0, 0.5, 0], ["Ga", "8j", 0.3368, 0.3368, 0.2579]], "relaxed_in": "r²SCAN", "starting_structure": "a calculated one, made by putting other elements into a structure from the Materials Project or the Crystallography Open Database and relaxing it with the learned potential PET-OMat"}, "ground_state": {"method": "r²SCAN", "program": "dft", "energy_above_hull_meV_per_atom": 66}, "notes_on_the_results": {"notes": ["By their coarse meshes of k-points, the list's energies can be several meV off.", "Learned potentials relaxed some other structures of this formula and put them higher, and DFT didn't calculate them, so one may still be lower.", "Spins are parallel out to 2.53 Å, and opposed in all of the Mn–Mn pairs at 4.80 Å and in none at 4.83 Å. The spins form alternating (001) layers, 3.4 Å apart.", "This is the lowest state found from 25 collinear starts. The list's distances and energies, per Mn, are from rougher runs with fewer k-points, on one structure close to the final one. With the two compared states relaxed and with the full k-points, this state lies 39 meV per Mn below parallel spins. The list leaves out further states, from +139 up."]}}